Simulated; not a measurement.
{"formula": "CoNiZn4", "space_group": "Cmmm", "property": "magnetic ground state among collinear orders", "method": {"name": "r²SCAN", "program": "dft", "known_error": "On metals of V to Ni other than oxides and halides in our tests, it told rightly whether a magnet has a net moment or is an antiferromagnet in 82 of 96, made strong magnets' net moments 14% too large on average, and gave moments to 13 of 22 that have no magnetic order. Its competing phases and elements may have used any of our builds. Put on one zero, their energies agreed within 0.13 meV per atom in nine of ten, but about one magnetic run in fifty ended in another state."}, "notes": ["The moments are spins alone, and a site's is that within a sphere whose radius is about 0.4 of its atom's shortest bond.", "r²SCAN puts the magnetic metals Cr, Fe and Co too low in energy beside many of their compounds, so one that has been made can seem unstable, most of all where that element is among its competing phases.", "Plain r²SCAN's moments in the antiferromagnetic metals that we tested were about right where the measured ones are large, but 1 to 2 μB too high where those are about 2 μB or less. Plain r²SCAN also gives moments, small or large, to many metals that have no magnetic order."], "caution": "Some of these results are doubtful; see the notes after them.", "structure": {"cell": {"a": 5.177, "b": 8.217, "c": 4.113}, "sites": [["Co", "2a", 0, 0, 0], ["Ni", "2b", 0.5, 0, 0], ["Zn", "4e", 0.25, 0.25, 0], ["Zn", "4h", 0.2484, 0, 0.5]], "relaxed_in": "r²SCAN", "starting_structure": "a calculated one from the Alexandria database"}, "values": {"magnetic_order": "antiferromagnetic", "kind_of_order_is_decided_in_this_method": false, "net_moment_μB_per_formula_unit": 0.0, "site_moments_μB": {"Co": [0.89, -0.89]}, "list_of_orders": [{"order": "the ground state's order (spins opposed in all of the Co–Co pairs at 4.07 Å)", "energy_meV_per_magnetic_atom": -0.5}, {"order": "no moments", "energy_meV_per_magnetic_atom": 0}]}, "ground_state": {"method": "r²SCAN", "program": "dft", "energy_above_hull_meV_per_atom": 101}, "notes_on_the_results": {"notes": ["By their coarse meshes of k-points, the list's energies can be several meV off.", "The magnetic order is undecided, since the lowest states are too close to rank with confidence. The values are for one of them. Spins are opposed in all of the Co–Co pairs at 4.11 Å and in half at 4.86 Å. The spins form alternating (111) layers, 3.0 Å apart. Only some starts reach its moments, and DFT often gives such a metal moments that the real one lacks, so this one's may not be real.", "This is the lowest state found from nine collinear starts. The list's distances and energies, per Co, are from rougher runs with fewer k-points, on the structure relaxed from parallel spins. With the two compared states relaxed and with the full k-points, this state lies 2.5 meV per Co below the state without moments."]}}